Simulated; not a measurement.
{"formula": "RhSnS", "space_group": "P2_1/c", "property": "Seebeck coefficient against doping and temperature", "of": {"carriers": "electrons"}, "method": {"name": "Boltzmann equation at a constant relaxation time, on r²SCAN's bands with spin–orbit coupling", "program": "The DFT code and BoltzTraP2 26.3.1", "known_error": "In our tests on 18 doped crystals with gaps under 1 eV in r²SCAN, it missed 76 measured coefficients by 24 μV/K in the median, and nine in ten by under 100."}, "notes": ["BoltzTraP2 interpolated the bands from 454 k-points that symmetry leaves distinct, and misses further points near the edges by about 1 meV.", "The undoped values hang on the gap, and the coefficient above all on the assumption that electrons and holes have the same relaxation time.", "Each mass is that of one parabolic band with as many electrons and the same conductivity or Seebeck coefficient. Those are of the electrons alone, and count the undoped crystal's own among them.", "The values without an axis are for grains of all orientations side by side. In so low a symmetry the axes are the conductivity's principal ones, which are found anew at each doping and temperature.", "While one sign of carrier conducts, the coefficient depends on how the relaxation time changes with energy, and not on its length. The second set of values has scattering in proportion to the density of states, which in doped crystals missed measurements by more, nearly always falling short, and sometimes had the wrong sign.", "Doping only moves the Fermi level in the static crystal's bands, which is crude at 10²¹ per cm³. Phonon drag and polarons are left out, and whether the crystal can be so doped or so heated isn't calculated."], "caution": "Some of these results are doubtful; see the notes after them.", "structure": {"cell": {"a": 6.234, "b": 6.208, "c": 6.264, "beta": 111.93}, "sites": [["Rh", "4e", 0.2024, 0.0128, 0.1945], ["Sn", "4e", 0.3516, 0.6319, 0.1272], ["S", "4e", 0.1499, 0.1313, 0.8186]], "relaxed_in": "r²SCAN", "starting_structure": "a calculated one from the Alexandria database"}, "values": {"net_doping_per_cm3": [1e+18, 1e+19, 1e+20, 1e+21], "seebeck_coefficient_microvolt_per_K": {"300 K": [-110, -430, -249, -99], "600 K": [188, 116, -269, -162], "900 K": [135, 123, -18, -188]}, "seebeck_coefficient_with_scattering_by_density_of_states_microvolt_per_K": {"300 K": [236, -350, -196, -54], "600 K": [265, 251, -93, -110], "900 K": [190, 188, 146, -126]}, "seebeck_coefficient_by_axis_microvolt_per_K": {"best conducting": {"300 K": [-159, -427, -245, -91], "600 K": [186, 112, -266, -154], "900 K": [139, 128, -14, -194]}, "second": {"300 K": [-22, -417, -264, -110], "600 K": [227, 170, -295, -172], "900 K": [164, 155, -72, -186]}, "third": {"300 K": [-140, -446, -241, -98], "600 K": [142, 61, -242, -160], "900 K": [95, 81, 32, -182]}}, "conductivity_over_relaxation_time_1e18_per_ohm_m_s": {"300 K": [0.026, 0.13, 1.3, 15], "600 K": [1.0, 0.93, 1.6, 14], "900 K": [4.2, 4.1, 3.6, 14]}, "conductivity_over_relaxation_time_by_axis_1e18_per_ohm_m_s": {"best conducting": {"300 K": [0.031, 0.17, 1.7, 18], "600 K": [1.2, 1.1, 1.9, 17], "900 K": [4.9, 4.8, 4.2, 16]}, "second": {"300 K": [0.024, 0.11, 1.1, 14], "600 K": [1.1, 0.91, 1.5, 15], "900 K": [4.1, 4.0, 3.3, 14]}, "third": {"300 K": [0.021, 0.11, 1.1, 11], "600 K": [0.86, 0.79, 1.3, 11], "900 K": [3.5, 3.5, 3.3, 11]}}, "undoped_seebeck_coefficient_microvolt_per_K": {"300 K": 342, "600 K": 194, "900 K": 136}, "undoped_seebeck_coefficient_with_scattering_by_density_of_states_microvolt_per_K": {"300 K": 456, "600 K": 266, "900 K": 190}, "undoped_seebeck_coefficient_by_axis_microvolt_per_K": {"best conducting": {"300 K": 321, "600 K": 192, "900 K": 140}, "second": {"300 K": 392, "600 K": 232, "900 K": 165}, "third": {"300 K": 308, "600 K": 150, "900 K": 96}}, "undoped_conductivity_over_relaxation_time_1e18_per_ohm_m_s": {"300 K": 0.032, "600 K": 1.1, "900 K": 4.2}, "undoped_conductivity_over_relaxation_time_by_axis_1e18_per_ohm_m_s": {"best conducting": {"300 K": 0.036, "600 K": 1.2, "900 K": 4.9}, "second": {"300 K": 0.033, "600 K": 1.1, "900 K": 4.1}, "third": {"300 K": 0.025, "600 K": 0.87, "900 K": 3.5}}, "undoped_carriers_of_each_sign_per_cm3": {"300 K": 4.6e+17, "600 K": 1.6e+19, "900 K": 7.3e+19}, "fermi_level_above_the_conduction_band_bottom_eV": {"300 K": [-0.12, -0.06, 0.0, 0.12], "600 K": [-0.16, -0.14, -0.06, 0.09], "900 K": [-0.17, -0.17, -0.12, 0.06]}, "conductivity_mass_in_electron_masses": {"300 K": [2.2, 2.2, 2.1, 1.9], "600 K": [2.0, 2.0, 2.0, 2.0], "900 K": [2.1, 2.1, 2.1, 2.1]}, "seebeck_mass_in_electron_masses": {"300 K": [3.1, 3.1, 3.1, 3.6], "600 K": [3.4, 3.4, 3.4, 3.4], "900 K": [3.2, 3.2, 3.2, 3.1]}, "highest_power_factor_over_relaxation_time_1e10_W_per_m_K2_s": {"300 K": 14, "600 K": 37, "900 K": 48}, "doping_at_that_power_factor_per_cm3": {"300 K": 1e+21, "600 K": 1e+21, "900 K": 1e+21}, "seebeck_coefficient_at_that_power_factor_microvolt_per_K": {"300 K": -99, "600 K": -162, "900 K": -188}, "with_a_coefficient_of_at_least_100_microvolt_per_K": {"highest_power_factor_over_relaxation_time_1e10_W_per_m_K2_s": {"300 K": 14}, "doping_at_that_power_factor_per_cm3": {"300 K": 1e+21}, "seebeck_coefficient_at_that_power_factor_microvolt_per_K": {"300 K": -101}}, "gap_of_these_bands_eV": 0.26}, "ground_state": {"method": "r²SCAN", "program": "dft", "energy_above_hull_meV_per_atom": 0, "magnetic_order": "none"}, "notes_on_the_results": {"notes": ["The undoped crystal's own electrons and holes change the coefficient by 10 μV/K or more up to 10¹⁹ per cm³ at 300 K, up to 10²⁰ at 600 K and up to 10²¹ at 900 K, and the second set's often at heavier doping and lower temperature too. Those values, of which some even have their sign reversed, hang on the gap, and on giving electrons and holes the same relaxation time. r²SCAN usually makes a gap too narrow. HSE06 gives these bands a gap of 0.53 eV.", "The bands have a gap of 0.26 eV, against a gap of 0.25 eV without spin–orbit coupling.", "Within 0.3 eV of their bottom, the conduction bands have minima at Γ (one valley) and at a point near k = (0.17, 0.5, 0.29) (2 valleys, 0.22 eV higher). Here k is in the reciprocal axes of the conventional cell. Valleys with a barrier of under 15 meV between them count as one.", "The highest power factor is sought among the dopings of 10¹⁷ to 10²¹ per cm³ that give the coefficient the carriers' own sign, and leave the Fermi level within 0.5 eV of the gap. At 300, 600 and 900 K it is still rising at one of those limits. At 300 K its coefficient is under 100 μV/K in size, so the carriers' own conduction of heat would leave a poor thermoelectric.", "The remaining notes are on the crystal's structure and ground state.", "In r²SCAN, a gap as narrow as this crystal's is often half the real one, or less."]}, "run_times": {"this_property": ["r²SCAN+SOC single point with band energies, 4 runs (12 atoms, 90 k-points): from 33 s (bands at 60 k-points) to 53 s (bands at 175 k-points) on 16 vCPUs (AMD EPYC), summing to 2.9 min.", "BoltzTraP2, band interpolation and Boltzmann transport (12 atoms, 9 bands, 454 irreducible k-points): 6 s on 4 vCPUs (Intel Xeon).", "BoltzTraP2, band interpolation and search for valleys (12 atoms, 9 bands, 454 irreducible k-points): 4 s on 4 vCPUs (Intel Xeon).", "Together these used 47 vCPU-minutes."]}}